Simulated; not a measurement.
{"formula": "V6Ni16Si7", "space_group": "Fm-3m", "property": "orbital make-up of the electronic states", "method": {"name": "r²SCAN, with Löwdin's projections of the states", "program": "our DFT code", "known_error": "In our tests on 61 crystals, our DFT code and VASP agreed within 0.05 eV on a centre and 1 point on a share nine times in ten, but another choice of orbitals often changes a share by 10 to 60% of itself, and typically moves a centre by 0.1 eV, or by 0.3 for an early metal's d and 0.7 for a metal's p."}, "notes": ["Our DFT code projects the states on free atoms' orbitals, made orthogonal by Löwdin's method, and our own script averages over energy, so counts and shares are approximate.", "A shell's centre is the mean energy of the middle 80% of its filled states, over all its element's atoms, and its marks are the means around their 10% and 90% points. Its count includes its share of the bonds, so a formally empty shell has one too.", "Energies are from the Fermi level, and states are counted down to −12 eV, or −17 for V 3d and Si 3p. A shell may have gaps between its marks, so its centre is a mean and needn't be a level. Weight in a distant band can pull a mark far out, and the centre too.", "Densities of states are of both spins, and are converged to about 5%, except beside narrow peaks and in dips. Those at the Fermi level are averaged over about 0.1 eV, so beside a steep edge they take in its tail.", "The rest of the states lies in shells that aren't named, such as most elements' outer s, or in no orbital, as between the atoms. Most metals' empty p shells aren't projected on, so their neighbours' counts and shares take in part of that weight.", "The remaining notes are on the crystal's structure and ground state.", "r²SCAN can give a metal moments that are too large, or that the real one lacks, and can choose the wrong order."], "caution": "The crystal's structure or ground state is in some doubt; see the notes after the results.", "values": {"filled_shells": {"V 3d": {"electrons_per_atom": 3.9, "centre_eV": -1.66, "lower_mark_eV": -4.4, "upper_mark_eV": -0.2}, "Ni 3d": {"electrons_per_atom": 8.9, "centre_eV": -2.47, "lower_mark_eV": -4.4, "upper_mark_eV": -0.9}, "Si 3p": {"electrons_per_atom": 3.2, "centre_eV": -4.71, "lower_mark_eV": -6.8, "upper_mark_eV": -1.4}}, "states_at_the_fermi_level_per_eV_per_atom": 0.64, "mean_states_per_eV_per_atom_in_ranges_from_the_fermi_level": {"−1.5 to 0 eV": 1.05, "−0.3 to 0 eV": 0.78, "0 to 0.3 eV": 0.67, "0 to 1.5 eV": 0.62}, "shares_at_the_fermi_level_percent": {"V 3d": 43, "Ni 3d": 40, "Si 3p": 8, "the rest": 9}, "states_at_the_fermi_level_per_eV_per_atom_of_its_element": {"V 3d": 1.33, "Ni 3d": 0.46, "Si 3p": 0.22}}, "structure": {"cell": {"a": 10.997}, "sites": [["V", "24e", 0.303, 0, 0], ["Ni", "32f", 0.117, 0.117, 0.117], ["Ni", "32f", 0.3324, 0.3324, 0.3324], ["Si", "4a", 0, 0, 0], ["Si", "24d", 0, 0.25, 0.25]], "relaxed_in": "r²SCAN", "starting_structure": "a calculated one from the Materials Project"}, "ground_state": {"method": "r²SCAN", "program": "our DFT code", "energy_above_hull_meV_per_atom": 0, "magnetic_order": "ferrimagnetic"}, "notes_on_the_results": {"notes": ["Within 1.5 eV of the Fermi level the density of states, per eV and atom and averaged over about 0.1 eV, is highest (1.46) at the lower end of that range. Within 1.5 eV of the Fermi level it is lowest (0.52) at +1.05 eV.", "The remaining notes are on the crystal's structure and ground state.", "A non-collinear magnetic order, of which none was calculated, is likely to be lower.", "In its magnetic order, a distortion shifts atoms by up to 0.02 Å, which is averaged out in the structure that is given."]}, "run_times": {"this_property": ["Our DFT code, r²SCAN single point with density of states (29 atoms, 7×7×7 k-mesh, 12×12×12 k-mesh for the density of states, spin-polarised): 8.1 min on 16 vCPUs (AMD EPYC)."]}}